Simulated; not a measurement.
{"formula": "GaN", "space_group": "P6_3mc", "property": "point defect", "of": {"defect": "Bi on Ga's site"}, "method": {"name": "r²SCAN supercell at one k-point, searched from several starting structures in PBEsol, corrected for its size, and set against HSE06's band edges, with the energies of the states that are stable or nearly so from a larger supercell of 140 atoms", "program": "VASP 6.6.1, with our DFT code for the band edges and the permittivity, and pydefect 0.10.1 for the correction", "known_error": "This sort of defect wasn't checked systematically, but donors' levels deeper than 0.1 eV were 0.4 eV from measured ones on average, and anion vacancies' 0.6 eV; formation energies were 0.5 eV off for Schottky and Frenkel pairs, nearly all in halides, and a like calculation of neutral oxygen vacancies was 0.8 eV off; those tests had no larger supercell."}, "notes": ["Charges from +2 to 0 were calculated, in a supercell of 72 atoms whose images lie 9.5 Å apart. There, at one mean-value k-point, away from Γ, VASP relaxed eleven defect structures with PBEsol, and then, with r²SCAN, the best at each charge that the defect held. A relaxation stops, often at its first step in the second functional, once it is predicted to gain under 4 meV more in the first or 8 meV in the second, and that gain is counted. One that runs out of steps may have up to 50 meV left. The size correction (after Kumagai and Oba) uses a static permittivity of 9.6 to 10.6 by axis.", "N₂ is taken as no richer than at 1000 K and 1 bar, and all else is at 0 K.", "The remaining notes are on the crystal's structure and ground state.", "The gap in r²SCAN is typically 20 to 30% too narrow, by our tests."], "caution": "Some of these results are doubtful; see the notes after them.", "values": {"host_band_gap_eV": 3.2, "stable_charges": [2, 1, 0], "further_charges_may_be_stable": true, "transition_levels": [{"charges": "+2/+1", "above_valence_band_eV": 1.22, "below_conduction_band_eV": 1.98}, {"charges": "+1/0", "above_valence_band_eV": 1.96, "below_conduction_band_eV": 1.24}], "formation_energy_with_fermi_level_at_valence_band_top_eV": {"+2": 1.69, "+1": 2.91, "0": 4.87}, "formation_energy_with_fermi_level_in_mid_gap_eV": 4.51, "growth_for_these_energies": {"favours_the_defect": "most", "chemical_potentials_from_elements_at_0_K_eV": {"Bi": 0.0, "Ga": -0.28}, "in_equilibrium_with": ["elemental Bi", "N₂ gas at 1000 K and 1 bar"]}, "unpaired_electrons": {"+2": 0, "+1": 1, "0": 0}, "capture_of_a_carrier": {"charge_before": 0, "captures": "hole", "zero_phonon_line_eV": 1.96, "relaxation_energy_eV": 0.51, "mean_phonon_energy_meV": 65, "huang_rhys_factor": 7.9, "classical_barrier_to_nonradiative_capture_eV": 1.01, "emission_peak_if_radiative_eV": 1.44, "emission_width_at_300_K_eV": 0.47}}, "structure": {"cell": {"a": 3.183, "c": 5.183}, "sites": [["Ga", "2b", "1/3", "2/3", 0], ["N", "2b", "1/3", "2/3", 0.3768]], "relaxed_in": "r²SCAN", "starting_structure": "a calculated one from the Materials Project"}, "ground_state": {"method": "r²SCAN", "program": "our DFT code", "energy_above_hull_meV_per_atom": 0, "magnetic_order": "none"}, "notes_on_the_results": {"notes": ["Aligned by the mean electrostatic potential, HSE06's valence-band top lies 0.56 eV below r²SCAN's, and its conduction-band bottom 0.30 eV above r²SCAN's, whose gap is 2.34 eV with the supercell's settings. Unless it is said below, a deep level stays put while those edges move, so its depth changes by that edge's shift.", "With r²SCAN, VASP also relaxed the states that are stable or nearly so in a larger supercell, of 140 atoms whose images lie 12.2 Å apart, and corrected them likewise. That changed their energies by −0.13 eV at +2, −0.12 eV at +1 and −0.18 eV at 0. The results include those changes, while the structures, the relaxation that follows a capture and any other state's energy are the first cell's. Counting from the valence-band top, the first cell alone gave (+2/+1) at 1.21 eV; (+1/0) at 2.02 eV. A still larger cell might move the formation energy by up to as much again, either way.", "At a charge of +2, it has 4 N at 2.11 Å, where Ga had 4 N at 1.95 Å. At a charge of +1, with one unpaired electron and 82% of the atoms' spin on four N, it has 4 N at 2.18 to 2.23 Å, where Ga had 4 N at 1.95 Å. At a charge of 0, it has 4 N at 2.24 to 2.35 Å, where Ga had 4 N at 1.95 Å.", "At a charge of 0 the defect can capture a hole from the valence-band top, which frees 1.96 eV. The atoms then move, by 1.3 amu^½ Å in mass-weighted distance, and give 0.51 eV to phonons, so the emission peaks at 1.44 eV. Of that relaxation, 0.16 eV is the correction for the cell's size, mostly for the ions' polarisation beyond it. The motion and its forces are only those within the cell. By the forces that set off that motion, the phonons' mean energy is 65 meV, and so the Huang–Rhys factor is 7.9. That makes the band 0.43 eV wide at half its height in the cold, and 0.47 eV at 300 K. The two states' parabolas cross 1.0 eV up, which is the classical barrier to capture without light. Any error in HSE06's gap passes into these energies. Stiff modes rule the phonons' mean energy, so the Huang–Rhys factor is a lower bound. In our tests in GaN, this method's emission peaks were 0.15 to 0.9 eV too low.", "Spin–orbit coupling is left out, and could move a level in the 6p shell of Bi by half an eV or more, though hardly one in its 6s shell. No run was made at a negative charge, since the search stops where PBEsol shows no level of the defect's own for more electrons, so such a state isn't ruled out.", "Only the nearest neighbours are listed, so longer bonds may be left out. HSE06 often makes so wide a gap too narrow, by a few tenths of an eV or, in the widest, by over 2 eV, so levels may lie further from one edge or both than is given, and one just inside the true gap may be missed. The edges' error also passes into the formation energies of charged states, and of those with a shallow or localised carrier.", "The functionals r²SCAN, HSE06 and DD-RSH-CAM agree that this defect can turn positive (a donor level), and that it is stable at a charge of +2, +1 and 0. A level counts here however deep it is, and needn't dope the crystal. Further charges may be stable in each. Of the levels that can be compared, (+2/+1) differs most: r²SCAN, HSE06 and DD-RSH-CAM put it 38%, 43% and 51% of the way up their gaps, and differ by 13% of the gap. These results aren't independent: each hybrid starts from r²SCAN's structures and spins and tries no other charge, and r²SCAN takes HSE06's band edges.", "Across a series of dopants on Ga's site in this crystal, r²SCAN, HSE06 and DD-RSH-CAM mostly agree on the trend of the levels that all three give as values. Among 13 dopants, 24 pairs of those levels have the same charges and lie at least 5% of the gap apart in some functional, and all three put 23 of these pairs in the same order. That leaves out any level that one of them doesn't settle, on which they may agree less. On whether a dopant can turn positive, negative, both or neither anywhere in the gap, they agree for 11 of the 13 whose stable charges all three give."]}, "run_times": {"this_property": ["Our DFT code, r²SCAN single point (4 atoms, 245 k-points): 5 s on 4 vCPUs (AMD EPYC).", "Our DFT code, HSE06 single point (4 atoms, 245 k-points): 9 s on 16 vCPUs (AMD EPYC).", "Our DFT code, r²SCAN single point with band energies (4 atoms, 486 k-points, bands at 4 k-points): 3 s on 4 vCPUs (AMD EPYC).", "Our DFT code, r²SCAN DFPT Γ-point phonons, permittivity and Born charges with their ground state (4 atoms, 486 k-points, further k-points of its own for the field's response): 17 s on 4 vCPUs (AMD EPYC).", "pydefect, finite-size charge corrections, 12 runs: 2 to 3 s each on 4 vCPUs (AMD EPYC), summing to 31 s.", "Its runs, timed or not, include those on the perfect crystal, and any on an element, but not those behind its hull of competing phases."]}}